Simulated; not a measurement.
{"formula": "BaCa(CO3)2", "space_group": "P321", "property": "effective masses", "method": {"name": "r²SCAN without spin–orbit coupling or phonons, as the bare bands' conductivity masses, averaged over each edge's carriers at 300 K", "program": "The DFT code and BoltzTraP2 26.3.1", "known_error": "We have no test on bands as narrow as its holes', whose masses depend strongly on the functional, and whose real carriers often hop as small polarons, while in our tests the electrons' masses of 12 semiconductors were 8% off HSE06's."}, "notes": ["A carrier's mass is the harmonic mean over directions.", "The distance to the next band is the least at one k-point, among the states within 0.1 eV of the edge.", "Values are capped at 50 mₑ. A heavier mass is only rough, and the interpolation's noise can make it far too light.", "The remaining notes are on the crystal's structure and ground state.", "The gap in r²SCAN is typically 20 to 30% too narrow, by our tests."], "values": {"electron_mass_mₑ": 1.1, "electron_masses_by_direction_mₑ": {"in the ab plane": 1.1, "along c": 1.0}, "electron_density_of_states_mass_mₑ": 1.1, "effective_density_of_conduction_states_at_300_K_per_cm3": 2.8e+19, "conduction_bottom_at": "Γ", "distance_to_the_next_conduction_band_eV": 0.76, "hole_mass_mₑ": 3.2, "hole_masses_by_direction_mₑ": {"in the ab plane": 2.1, "along c": "over 50"}, "hole_density_of_states_mass_mₑ": 5.6, "effective_density_of_valence_states_at_300_K_per_cm3": 3.4e+20, "valence_top_at": "A", "distance_to_the_next_valence_band_eV": 0.06}, "structure": {"cell": {"a": 8.69, "c": 6.125}, "sites": [["Ba", "3e", 0.3122, 0, 0], ["Ca", "3f", 0.6387, 0, 0.5], ["C", "2c", 0, 0, 0.2656], ["C", "2d", "1/3", "2/3", 0.1833], ["C", "2d", "1/3", "2/3", 0.6439], ["O", "6g", 0.0051, 0.8547, 0.2593], ["O", "6g", 0.1791, 0.6539, 0.1807], ["O", "6g", 0.1902, 0.5139, 0.6401]], "relaxed_in": "r²SCAN", "starting_structure": "a measured one from the Crystallography Open Database"}, "ground_state": {"method": "r²SCAN", "program": "dft", "energy_above_hull_meV_per_atom": 0, "magnetic_order": "none"}, "notes_on_the_results": {"notes": ["The valence band comes within 0.02 eV of its top at Γ too.", "Holes, whose edge lies at A: 2.11 mₑ in the ab plane and 2000 along c, with a harmonic mean of 3.17. Their band comes within 0.02 eV of that edge at Γ, where the gap counts as direct. Their density-of-states mass, with all bands and valleys, is 5.64 mₑ. At the edge's own wavevector, the next band lies 0.07 eV lower. Among the states within 0.1 eV of the edge, that vertical distance falls to about 0.06 eV."]}, "run_times": {"this_property": ["r²SCAN single point with band energies, 5 runs (30 atoms, 36 k-points): from 15 s (bands at 19 k-points) to 69 s (bands at 320 k-points) on 16 vCPUs (AMD EPYC), summing to 3.2 min.", "BoltzTraP2, band interpolation and Boltzmann transport (30 atoms, 5 bands, 176 irreducible k-points): 4 s on 4 vCPUs (AMD EPYC).", "Together these used 52 vCPU-minutes."]}}